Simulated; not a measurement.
{"formula": "NiRh14Zn", "space_group": "Amm2", "property": "altermagnetism and spin splitting", "method": {"name": "r²SCAN", "program": "dft", "known_error": "Its classing of a given order agreed with a second analysis for all 137 antiferromagnets in our tests, so it is as sure as the calculated order and structure."}, "notes": ["The remaining notes are on the crystal's structure and ground state.", "r²SCAN can give a metal moments that are too large, or that the real one lacks, and can choose the wrong order."], "values": {"is_altermagnet": false, "largest_spin_moment_within_a_sphere_μB": 0.86}, "structure": {"cell": {"a": 8.724, "b": 5.369, "c": 9.263}, "sites": [["Ni", "2a", 0, 0, 0], ["Rh", "2b", 0.5, 0, 0.1682], ["Rh", "2b", 0.5, 0, 0.6681], ["Rh", "4c", 0.2467, 0, 0.8358], ["Rh", "4c", 0.2479, 0, 0.3352], ["Rh", "4d", 0, 0.2486, 0.7522], ["Rh", "4e", 0.5, 0.2502, 0.4188], ["Rh", "8f", 0.2471, 0.2487, 0.0852], ["Zn", "2a", 0, 0, 0.5021]], "relaxed_in": "r²SCAN", "starting_structure": "a calculated one from the Alexandria database"}, "ground_state": {"method": "r²SCAN", "program": "dft", "energy_above_hull_meV_per_atom": 41, "magnetic_order": "antiferromagnetic"}, "notes_on_the_results": {"notes": ["In the calculated order, spins are parallel out to 5.37 Å, and opposed in all of the Ni–Ni pairs at 8.72 Å and in none at 9.26 Å. The real crystal's pattern can be another.", "It isn't an altermagnet, since a translation takes one spin's atoms to the other's, which makes the two spins' bands the same at every k-point. None of the orders that were searched is one."]}}